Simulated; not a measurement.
{"formula": "Y2FeCuC", "space_group": "P4/mmm", "property": "plasma frequency and Fermi velocity", "method": {"name": "r²SCAN", "program": "The DFT code and BoltzTraP2 26.3.1", "known_error": "In our tests on 28 metals, its plasma frequencies missed the measured ones by 13% in the median and were mostly too high, most of all in the magnets Fe and FeSn, at 1.7 and 2.6 times the measured."}, "notes": ["BoltzTraP2 interpolated the bands from 13608 irreducible k-points. The sums over the Fermi surface are at 300 K, without spin–orbit coupling. The plasma frequency is Drude's, unscreened. All electrons are taken to have one mean free path λ, which isn't calculated. Correlations that make electrons heavier are left out.", "These are the figures of the magnetic order that is given, and can change much with that order.", "The remaining notes are on the crystal's structure and ground state.", "r²SCAN puts the magnetic metals Cr, Fe and Co too low in energy beside many of their compounds, so one that has been made can seem unstable, most of all where that element is among its competing phases.", "r²SCAN can give a metal moments that are too large, or that the real one lacks, and can choose the wrong order."], "values": {"plasma_frequency_eV": 2.76, "rms_fermi_velocity_1e5_m_per_s": 3.67, "resistivity_times_mean_free_path_1e-16_ohm_m2": 25.3, "lowest_plasma_frequency_eV": 2.71, "highest_plasma_frequency_eV": 2.85, "resistivity_times_mean_free_path_along_best_axis_1e-16_ohm_m2": 24.4, "resistivity_times_mean_free_path_along_worst_axis_1e-16_ohm_m2": 25.8}, "structure": {"cell": {"a": 4.939, "c": 3.695}, "sites": [["Y", "2e", 0, 0.5, 0.5], ["Fe", "1a", 0, 0, 0], ["Cu", "1c", 0.5, 0.5, 0], ["C", "1b", 0, 0, 0.5]], "relaxed_in": "r²SCAN", "starting_structure": "a calculated one from the Alexandria database"}, "ground_state": {"method": "r²SCAN", "program": "dft", "energy_above_hull_meV_per_atom": 26, "magnetic_order": "antiferromagnetic"}, "notes_on_the_results": {"notes": ["The plasma frequency is 2.71 eV in the ab plane and 2.85 along c, with a root mean square of 2.76. On their own k-mesh, these sums have 0.39 states per eV and atom at the Fermi level.", "The resistivity times λ is 25.8 × 10⁻¹⁶ Ω m² in the ab plane and 24.4 along c, with a harmonic mean of 25.3."]}, "run_times": {"this_property": ["r²SCAN single point with band energies, 43 runs (10 atoms, 490 k-points, spin-polarised): from 15 s (bands at 50 k-points) to 39 s (bands at 648 k-points) on 16 vCPUs (AMD EPYC), summing to 22 min.", "BoltzTraP2, band interpolation and Boltzmann transport, 5 runs (10 atoms, 12 bands): from 4 s (50 irreducible k-points) to 29 s (1,869 irreducible k-points) on 4 vCPUs (Intel Xeon), summing to 48 s.", "BoltzTraP2, band interpolation and Boltzmann transport, 2 runs (10 atoms, 12 bands): 2.0 min (4,940 irreducible k-points) and 19 min (13,608 irreducible k-points) on 32 vCPUs.", "Together these used 17 vCPU-hours."]}}